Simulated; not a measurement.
{"formula": "Hf4NbAl3", "space_group": "P4/mmm", "property": "electric field gradients and quadrupole couplings", "method": {"name": "r²SCAN", "program": "dft", "known_error": "In our tests on 74 crystals, 83 quadrupole couplings of various elements lay typically 10% from the measured ones, and within 25% four times in five, though small ones can be far off."}, "notes": ["The gradients are for atoms at rest. Vzz is the tensor's principal value of largest size. A coupling is the size of eQVzz/h, for the isotope's tabulated quadrupole moment Q (Stone, IAEA, INDC(NDS)-0833, 2021). A site's number counts its element's sites in the structure's order.", "Spin–orbit coupling is left out, which can move the gradients at and beside Hf. In our tests it moved some heavy elements' by next to nothing, and Bi's in Bi₂Se₃ by over half."], "caution": "Some of these results are doubtful; see the notes after them.", "values": {"sites": {"Hf": {"Vzz_1e21_V_per_m2": -13.3, "asymmetry": 0.62, "isotope": "177Hf", "quadrupole_coupling_size_MHz": 1087, "highest_NQR_line_MHz": 224}, "Nb": {"Vzz_1e21_V_per_m2": 2.03, "asymmetry": 0.0, "isotope": "93Nb", "quadrupole_coupling_size_MHz": 15.7, "highest_NQR_line_MHz": 2.61}, "Al1": {"Vzz_1e21_V_per_m2": -1.71, "asymmetry": 0.0, "Vzz_axis": "along c", "isotope": "27Al", "quadrupole_coupling_size_MHz": 6.07, "highest_NQR_line_MHz": 1.82}, "Al2": {"Vzz_1e21_V_per_m2": 1.72, "asymmetry": 0.0, "Vzz_axis": "along c", "isotope": "27Al", "quadrupole_coupling_size_MHz": 6.09, "highest_NQR_line_MHz": 1.83}, "Al3": {"Vzz_1e21_V_per_m2": 0.0}}}, "structure": {"cell": {"a": 4.758, "c": 6.7}, "sites": [["Hf", "4i", 0, 0.5, 0.2485], ["Nb", "1a", 0, 0, 0], ["Al", "1b", 0, 0, 0.5], ["Al", "1c", 0.5, 0.5, 0], ["Al", "1d", 0.5, 0.5, 0.5]], "relaxed_in": "r²SCAN", "starting_structure": "a calculated one from the Alexandria database"}, "ground_state": {"method": "r²SCAN", "program": "dft", "energy_above_hull_meV_per_atom": 88, "magnetic_order": "none"}, "notes_on_the_results": {"notes": ["By Löwdin's projections, Al1's p orbital along the axis of Vzz holds 0.91 electrons, and the two across it 0.76 each on average; Al2's p orbital along the axis of Vzz holds 0.73 electrons, and the two across it 0.86 each on average. These counts move charge from anions to cations, so they compare only between sites with like neighbours, and to about 0.03 electron. In our tests an imbalance of under 0.2 electron followed the gradient poorly.", "At Al3, Vzz is under 0.005 in size, and is counted as zero.", "At Hf and Nb, a coarser mesh of k-points may change the gradient by up to a quarter, or by 0.04 × 10²¹ V/m² where it is small.", "The remaining notes are on the crystal's structure and ground state.", "The crystal's relaxation moved far from the starting structure.", "The crystal's relaxation began in space group Pmma with 16 atoms in the primitive cell, and ended within 0.03 Å of the higher symmetry of space group P4/mmm."]}, "run_times": {"this_property": ["r²SCAN single point with electric field gradients (8 atoms, 2,592 k-points): 28 s on 16 vCPUs (Intel Xeon).", "r²SCAN single point with electric field gradients (8 atoms, 1,210 k-points): 25 s on 4 vCPUs (Intel Xeon).", "r²SCAN single point (8 atoms, 576 k-points): 21 s on 4 vCPUs (Intel Xeon).", "Together these used 11 vCPU-minutes."]}}